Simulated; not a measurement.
{"formula": "K2Zn2CrSe4", "space_group": "C2/m", "property": "band gap", "method": {"name": "HSE06, without phonons or spin–orbit coupling", "program": "dft", "known_error": "In our tests on 44 magnetic insulators of 3d metals, HSE06 missed the measured gap, mostly an edge of absorption, by 0.7 eV on average, and was usually too wide."}, "notes": ["Whether the gap is direct is judged in the zone of the magnetic cell, which is twice as large as the crystal's primitive cell and folds its bands.", "HSE06 can open a false gap in a magnetic chalcogenide, pnictide or intermetallic compound of V, Cr, Fe, Co or Ni that is really a metal, or make a real gap far too wide: in one of our tests three times the measured one.", "Excitations within a partly filled d shell can absorb light far below this gap.", "The remaining notes are on the crystal's structure and ground state.", "r²SCAN+rVV10 can choose the wrong magnetic order, or give one to a crystal that really has none."], "structure": {"cell": {"a": 15.947, "b": 3.881, "c": 7.435, "beta": 107.64}, "sites": [["K", "4i", 0.1227, 0, 0.5377], ["Zn", "4i", 0.3283, 0, 0.0101], ["Cr", "2a", 0, 0, 0], ["Se", "4i", 0.2172, 0, 0.1988], ["Se", "4i", 0.4789, 0, 0.2151]], "relaxed_in": "r²SCAN+rVV10", "starting_structure": "a calculated one from the Alexandria database"}, "values": {"band_gap_eV": 3.04, "gap_type": "indirect", "least_direct_gap_eV": 3.13}, "ground_state": {"method": "r²SCAN+rVV10", "program": "dft", "energy_above_hull_meV_per_atom": 8, "band_gap_eV": 1.51, "magnetic_order": "antiferromagnetic"}, "run_times": {"this_property": ["HSE06 single point with band energies (18 atoms, 24 k-points, bands at 3 k-points, spin-polarised): 62 s on 16 vCPUs (Intel Xeon)."]}}